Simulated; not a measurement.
{"formula": "CsNaPdBi2", "space_group": "Cmcm", "property": "orbital make-up of the electronic states", "method": {"name": "r²SCAN+rVV10, with Löwdin's projections of the states", "program": "our DFT code", "known_error": "In our tests on 61 crystals, our DFT code and VASP agreed within 0.05 eV on a centre and 1 point on a share nine times in ten, but another choice of orbitals often changes a share by 10 to 60% of itself, and typically moves a centre by 0.1 eV, or by 0.3 for an early metal's d and 0.7 for a metal's p."}, "notes": ["Our DFT code projects the states on free atoms' orbitals, made orthogonal by Löwdin's method, and our own script averages over energy, so counts and shares are approximate.", "A shell's centre is the mean energy of the middle 80% of its filled states, over all its element's atoms, and its marks are the means around their 10% and 90% points. Its count includes its share of the bonds, so a formally empty shell has one too.", "Energies are from the valence-band top, and states are counted down to −12 eV, or −17 for Cs 5p, Bi 6s and Bi 6p. A shell may have gaps between its marks, so its centre is a mean and needn't be a level. Weight in a distant band can pull a mark far out, and the centre too.", "The shares of the highest filled and the lowest empty state are means over any states that are degenerate with them. Those within 0.3 eV can differ, since a flatter band nearby can outweigh that state.", "The rest of the states lies in shells that aren't named, such as most elements' outer s, or in no orbital, as between the atoms. Most metals' empty p shells aren't projected on, so their neighbours' counts and shares take in part of that weight.", "The empty d shell of Cs isn't projected on, so the other atoms' shares take in part of that weight.", "These states are calculated without spin–orbit coupling, which would split Bi 6p and Cs 5p.", "The remaining notes are on the crystal's structure and ground state.", "Without spin–orbit coupling, the gap in r²SCAN+rVV10 of a compound of Pb, Bi or Po can be far wider than the real one, as it is in PbTe and Bi₂Te₃."], "values": {"filled_shells": {"Cs 5p": {"electrons_per_atom": 6.0, "centre_eV": -9.3, "lower_mark_eV": -9.8, "upper_mark_eV": -9.0}, "Pd 4d": {"electrons_per_atom": 9.4, "centre_eV": -2.32, "lower_mark_eV": -3.4, "upper_mark_eV": -1.0}, "Bi 6s": {"electrons_per_atom": 1.8, "centre_eV": -10.51, "lower_mark_eV": -11.8, "upper_mark_eV": -7.4}, "Bi 6p": {"electrons_per_atom": 3.7, "centre_eV": -1.86, "lower_mark_eV": -4.3, "upper_mark_eV": -0.4}}, "shares_within_0.3_eV_of_the_valence_band_top_percent": {"Bi 6p": 62, "Pd 4d": 31, "the rest": 7}, "shares_within_0.3_eV_of_the_conduction_band_bottom_percent": {"Bi 6p": 73, "Bi 6s": 5, "Pd 4d": 4, "the rest": 18}, "shares_of_the_highest_filled_state_percent": {"Bi 6p": 82, "Pd 4d": 11, "the rest": 6}, "shares_of_the_lowest_empty_state_percent": {"Bi 6p": 64, "Bi 6s": 11, "Pd 4d": 1, "the rest": 24}}, "structure": {"cell": {"a": 7.521, "b": 13.812, "c": 6.354}, "sites": [["Cs", "4c", 0, 0.3936, 0.25], ["Na", "4c", 0, 0.819, 0.25], ["Pd", "4a", 0, 0, 0], ["Bi", "8g", 0.1965, 0.1221, 0.25]], "relaxed_in": "r²SCAN+rVV10", "starting_structure": "a calculated one, made by putting other elements into a structure from the Materials Project or the Crystallography Open Database and relaxing it with the learned potential PET-OMat"}, "ground_state": {"method": "r²SCAN+rVV10", "program": "our DFT code", "energy_above_hull_meV_per_atom": 15, "magnetic_order": "none"}, "notes_on_the_results": {"notes": ["The highest energy at which Cs 5p holds most of the states is −8.72 eV, and the next band begins 4.30 eV above that."]}, "run_times": {"this_property": ["Our DFT code, r²SCAN+rVV10 single point with density of states (10 atoms, 5×5×5 k-mesh, 9×9×9 k-mesh for the density of states): 33 s on 16 vCPUs (Intel Xeon)."]}}